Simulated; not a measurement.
{"formula": "SrAu2ZnGa", "space_group": "I-4m2", "property": "relaxed structure and formation energy", "method": {"name": "r²SCAN", "program": "our DFT code", "known_error": "On alloys and other crystals with few anions or none in our tests, it missed measured formation enthalpies by 0.05 eV per atom and volumes by 1.5% on average. Its competing phases and elements may have used any of our builds. Put on one zero, their energies agreed within 0.13 meV per atom in nine of ten, but about one magnetic run in fifty ended in another state."}, "notes": ["A learned potential took the relaxation's first steps, and DFT finished it. No distortion of lower symmetry was looked for, except any that an order of spins or orbitals brings, so the crystal may be unstable against one.", "The values with spin–orbit coupling rest on a further run, with no atom moved. All the others leave it out. In our tests on six compounds, our DFT code and VASP differed by 0.01 eV per atom on average in the coupling's effect on the formation energy.", "The hull is built from a list of measured and predicted phases of these elements, in the same method. Most of those were relaxed by a learned potential and then loosely by DFT, which in a few left the potential's cell as it was.", "In our tests the cohesive energies of 22 transition metals missed by 0.4 eV per atom on average, and a compound carries its elements' errors in proportion.", "The states at the Fermi level are averaged over about 0.1 eV.", "The formation energy is relative to fcc Sr (ferromagnetic in r²SCAN, unlike the real metal; the moments lower that metal by about 8 meV per Sr atom), fcc Au, hcp Zn and α-Ga.", "Our list of phases has no other structure of this formula, so none was compared."], "values": {"formation_energy_eV_per_atom": -0.591, "energy_above_hull_meV_per_atom": 8, "cohesive_energy_eV_per_atom": 3.18, "band_gap_eV": 0.0, "states_at_fermi_level_per_eV_per_atom": 0.44, "unenhanced_sommerfeld_coefficient_mJ_per_K2_per_mol_of_atoms": 1.04, "density_g_per_cm3": 9.5, "volume_Å3_per_atom": 21.56, "magnetic_order": "none", "formation_energy_with_spin_orbit_eV_per_atom": -0.608, "band_gap_with_spin_orbit_eV": 0.0, "states_at_fermi_level_with_spin_orbit_per_eV_per_atom": 0.45, "dimensions_of_bonding": 3, "is_polar": false, "nearest_neighbours_Å": {"Au–Ga": 2.61, "Au–Zn": 2.61, "Sr–Au": 3.39}, "neighbours": {"Sr": "8 Au at 3.39 Å, 4 Zn at 3.57 Å and 4 Ga at 3.57 Å", "Au": "2 Zn at 2.61 Å, 2 Ga at 2.61 Å, 1 Au at 2.80 Å and 4 Sr at 3.39 Å", "Zn": "4 Au at 2.61 Å, 4 Ga at 3.09 Å and 4 Sr at 3.57 Å [distorted cuboctahedron]", "Ga": "4 Au at 2.61 Å, 4 Zn at 3.09 Å and 4 Sr at 3.57 Å [distorted cuboctahedron]"}, "lowest_mixture_of_other_formulas": [{"formula": "SrAu2Ga2", "space_group": "P4/nmm", "share_of_atoms": 0.5, "formation_energy_eV_per_atom": -0.64, "structure_is_from": "the Materials Project"}, {"formula": "SrAu2Zn2", "space_group": "I4/mmm", "share_of_atoms": 0.5, "formation_energy_eV_per_atom": -0.558, "structure_is_from": "OQMD"}], "energy_above_that_mixture_meV_per_atom": 8}, "structure": {"cell": {"a": 4.369, "c": 11.291}, "sites": [["Sr", "2a", 0, 0, 0], ["Au", "4e", 0, 0, 0.3759], ["Zn", "2c", 0, 0.5, 0.25], ["Ga", "2d", 0, 0.5, 0.75]], "relaxed_in": "r²SCAN", "before_relaxation": {"source": "a calculated one from the Alexandria database", "space_group": "I-4m2", "cell": {"a": 4.355, "c": 11.747}, "sites": [["Sr", "2a", 0, 0, 0], ["Au", "4e", 0, 0, 0.3795], ["Zn", "2c", 0, 0.5, 0.25], ["Ga", "2d", 0, 0.5, 0.75]]}}, "notes_on_the_results": {"notes": ["No lower state came from starting with parallel spins."]}, "run_times": {"relaxation_and_ground_state": ["The learned potential PET-MAD, first guess at the structure, which DFT may not use (5 atoms): 10 s on 4 vCPUs (AMD EPYC).", "Our DFT code, r²SCAN single point, 5 runs (5 atoms): from 10 s (75 k-points, spin-polarised) to 18 s (864 k-points) on 4 vCPUs (Intel Xeon), summing to 71 s.", "Our DFT code, r²SCAN relaxation (5 atoms, 400 k-points, 6 steps): 22 s on 4 vCPUs (Intel Xeon).", "Our DFT code, r²SCAN single point with band energies (5 atoms, 400 k-points, bands at 184 k-points): 29 s on 4 vCPUs (Intel Xeon).", "Our DFT code, r²SCAN single point with density of states (5 atoms, 243 k-points, 1,944-point k-mesh for the density of states): 27 s on 4 vCPUs (Intel Xeon).", "Our DFT code, r²SCAN+SOC single point with density of states (5 atoms, 243 k-points, 1,944-point k-mesh for the density of states): 25 s on 16 vCPUs (Intel Xeon).", "Together these used 17 vCPU-minutes."]}}